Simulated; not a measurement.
{"formula": "C13H6S12", "space_group": "P-1", "property": "relaxed structure and formation energy", "method": {"name": "r²SCAN+rVV10", "program": "dft", "known_error": "On molecular and organic crystals with hydrogen in our tests, none with a Hubbard U, it put 14 formation energies 0.1 eV per atom below their measured enthalpies, and made volumes 5% too small, on average. Its competing phases and elements may have used any of our builds. Put on one zero, their energies agreed within 0.13 meV per atom in nine of ten, but about one magnetic run in fifty ended in another state."}, "notes": ["The hull is built from a list of measured and predicted phases of these elements, in the same method. Most of those were relaxed by a learned potential and then loosely by DFT, which in a few left the potential's cell as it was.", "The cohesive energy is relative to free atoms, and not to free molecules.", "An organic compound can lie far above the hull and still keep, since its bonds change only over high barriers.", "The groups are judged by their atoms' distances, and leave out bonds to metals.", "A label such as C1 counts that element's sites, in the structure's order.", "The formation energy is relative to graphite, H₂ molecules and orthorhombic S₈.", "Our list of phases has no other structure of this formula, so none was compared."], "caution": "Some of these results are doubtful; see the notes after them.", "structure": {"cell": {"a": 6.383, "b": 9.222, "c": 17.008, "alpha": 83.24, "beta": 81.9, "gamma": 69.68}, "sites": [["C", "2i", 0.033, 0.1347, 0.226], ["C", "2i", 0.036, 0.8819, 0.4243], ["C", "2i", 0.0702, 0.9797, 0.3619], ["C", "2i", 0.0813, 0.4943, 0.3588], ["C", "2i", 0.0873, 0.6675, 0.5371], ["C", "2i", 0.0928, 0.3604, 0.1052], ["C", "2i", 0.0977, 0.7372, 0.16], ["C", "2i", 0.1174, 0.5913, 0.2963], ["C", "2i", 0.1341, 0.2789, 0.4705], ["C", "2i", 0.2562, 0.0774, 0.2338], ["C", "2i", 0.2903, 0.8618, 0.044], ["C", "2i", 0.2999, 0.3261, 0.147], ["C", "2i", 0.3162, 0.6875, 0.1727], ["H", "2i", -0.0137, 0.4812, 0.1114], ["H", "2i", 0.1355, 0.3413, 0.042], ["H", "2i", 0.2595, 0.3717, 0.2056], ["H", "2i", 0.2645, 0.9718, 0.0685], ["H", "2i", 0.3374, 0.8689, 0.98], ["H", "2i", 0.4163, 0.3776, 0.1113], ["S", "2i", 0.0321, 0.8156, 0.0642], ["S", "2i", 0.0852, 0.7592, 0.8578], ["S", "2i", 0.096, 0.2854, 0.7602], ["S", "2i", 0.1479, 0.8893, 0.6893], ["S", "2i", 0.1876, 0.5112, 0.6056], ["S", "2i", 0.234, 0.1219, 0.5388], ["S", "2i", 0.2575, 0.7579, 0.4772], ["S", "2i", 0.3043, 0.3685, 0.4102], ["S", "2i", 0.3354, 0.9927, 0.3277], ["S", "2i", 0.3859, 0.6047, 0.2668], ["S", "2i", 0.4548, 0.1187, 0.1628], ["S", "2i", 0.49, 0.2909, 0.9072]], "relaxed_in": "r²SCAN+rVV10", "before_relaxation": {"source": "a measured one from the Crystallography Open Database", "space_group": "P-1", "cell": {"a": 6.423, "b": 9.425, "c": 16.933, "alpha": 83.89, "beta": 81.73, "gamma": 70.11}, "sites": [["C", "2i", 0.0302, 0.1353, 0.2289], ["C", "2i", 0.0341, 0.8794, 0.4235], ["C", "2i", 0.0695, 0.9739, 0.3615], ["C", "2i", 0.0809, 0.4898, 0.3602], ["C", "2i", 0.0852, 0.6717, 0.5362], ["C", "2i", 0.0919, 0.3553, 0.111], ["C", "2i", 0.0937, 0.733, 0.1645], ["C", "2i", 0.116, 0.5871, 0.2993], ["C", "2i", 0.1324, 0.2778, 0.4707], ["C", "2i", 0.2482, 0.0821, 0.2353], ["C", "2i", 0.2783, 0.8565, 0.0478], ["C", "2i", 0.2966, 0.3236, 0.1498], ["C", "2i", 0.3087, 0.6848, 0.1758], ["H", "2i", 0.016, 0.447, 0.13], ["H", "2i", 0.178, 0.307, 0.055], ["H", "2i", 0.27, 0.355, 0.209], ["H", "2i", 0.282, 0.943, 0.063], ["H", "2i", 0.306, 0.841, 0.997], ["H", "2i", 0.42, 0.37, 0.11], ["S", "2i", 0.0186, 0.8142, 0.0701], ["S", "2i", 0.0878, 0.7564, 0.8541], ["S", "2i", 0.0975, 0.2903, 0.7546], ["S", "2i", 0.1496, 0.8982, 0.6884], ["S", "2i", 0.1851, 0.5214, 0.6058], ["S", "2i", 0.2332, 0.1274, 0.5401], ["S", "2i", 0.2559, 0.7577, 0.4752], ["S", "2i", 0.304, 0.3645, 0.4095], ["S", "2i", 0.3327, 0.9887, 0.3266], ["S", "2i", 0.3828, 0.6012, 0.269], ["S", "2i", 0.4479, 0.1233, 0.1644], ["S", "2i", 0.4995, 0.2915, 0.9049]]}}, "values": {"formation_energy_eV_per_atom": 0.239, "energy_above_hull_meV_per_atom": 301, "cohesive_energy_eV_per_atom": 4.64, "band_gap_eV": 1.0, "gap_is_direct": false, "least_direct_gap_eV": 1.29, "density_g_per_cm3": 1.96, "volume_Å3_per_atom": 14.95, "magnetic_order": "none", "covalent_groups_of_non_metals_per_formula_unit": {"C13H6S12": 1}, "dimensions_of_bonding": 0, "is_polar": false, "nearest_neighbours_Å": {"C–H": 1.09, "C–C": 1.35, "C–S": 1.73}, "neighbours": {"C1, C2, C3, C4, C5, C7, C8, C9, C10 and C13": "1 C at 1.35 to 1.36 Å and 2 S at 1.73 to 1.76 Å", "C6 and C12": "2 H at 1.09 Å (109° apart), 1 C at 1.51 Å and 1 S at 1.83 to 1.85 Å (C–C–S 113 to 116°)", "C11": "2 H at 1.09 Å (111° apart) and 2 S at 1.82 Å (S–C–S 108°)", "H1, H2, H3, H4, H5 and H6": "1 C at 1.09 Å", "S1, S2, S3, S4, S5, S6, S7, S8, S9, S10, S11 and S12": "2 C at 1.73 to 1.85 Å (91 to 104° apart)"}, "lowest_mixture_of_other_formulas": [{"formula": "S", "share_of_atoms": 0.387}, {"formula": "C", "share_of_atoms": 0.371}, {"formula": "CH4", "space_group": "I-43m", "share_of_atoms": 0.242, "formation_energy_eV_per_atom": -0.258, "structure_is_from": "the Materials Project"}], "energy_above_that_mixture_meV_per_atom": 301}, "measured": ["Measured at 150 K: a = 6.423 Å, b = 9.425 Å, c = 16.933 Å, α = 83.89°, β = 81.73° and γ = 70.11° (Fang et al., CrystEngComm, 2015; COD 7218745). The relaxed volume is 2.6% smaller. In the measured cell, the relaxed fractional coordinates put every atom but H within 0.13 Å of its measured place, and every H within 0.45 Å. A measured place of H is often rough, above all where it was found with X-rays, which hardly see H and put it too near the atom that it is bonded to.", "Measured: volume 15.35 Å³/atom (150 K, diffraction)."], "notes_on_the_results": {"notes": ["DFT reaches this structure both by itself and after a learned potential has taken the relaxation's first steps. No distortion of lower symmetry was looked for, except any that an order of spins or orbitals brings, so the crystal may be unstable against one.", "The strongest bonds, judged by their lengths, form separate C₁₃H₆S₁₂ groups, and the shortest contact between those is C–H at 2.52 Å. Between atoms other than H it is S–S at 3.40 Å.", "No moments survive from a start with parallel spins.", "The band gap is indirect, from Γ to the zone-boundary point k = (0.5, 0.5, 0). The least direct gap lies at a point near k = (0.32, 0.15, 0.14). Here k is in the reciprocal axes of the conventional cell.", "In our tests on crystals of molecules, so narrow a gap in r²SCAN+rVV10 was typically 25 to 40% narrower than HSE06's, which may itself be too narrow."]}, "run_times": {"relaxation_and_ground_state": ["The learned potential PET-MAD, first guess at the structure, which DFT may not use (62 atoms): 51 s on 4 vCPUs (AMD EPYC).", "r²SCAN+rVV10 single point, 2 runs (62 atoms, 12 k-points, spin-polarised): 12 s each on 16 vCPUs (AMD EPYC).", "r²SCAN+rVV10 relaxation, 3 runs (62 atoms): from 17 s (40 k-points, 2 steps) to 69 s (12 k-points, 15 steps) on 16 vCPUs, summing to 1.9 min.", "r²SCAN+rVV10 single point with band energies, 3 runs (62 atoms, 30 k-points): from 20 s (bands at 44 k-points) to 40 s (bands at 130 k-points) on 16 vCPUs, summing to 89 s.", "Together these used 65 vCPU-minutes."]}}